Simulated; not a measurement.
{"formula": "Cs6OCl4", "space_group": "R-3c", "property": "infrared spectrum", "method": {"name": "r²SCAN+rVV10, from the harmonic vibrations at Γ and the Born charges, with the response to a field in r²SCAN", "program": "dft", "known_error": "In our tests of r²SCAN on 200 measured infrared and Raman lines of 41 crystals, half of the frequencies were within 1.6% and nine in ten within 7%, soft ones worst, but no intensity was compared with a measurement."}, "notes": ["By symmetry, the optical modes are 4A1g + 10Eg, seen in Raman spectra alone; 6A2u + 11Eu, seen in infrared spectra alone; and 5A1u + 6A2g, seen in neither.", "Only a few kinds of bond are examined in naming a mode's motion, so it may also stretch others.", "The lines are at their harmonic, transverse frequencies. Stability away from Γ wasn't calculated. Intensities are areas, averaged over directions and for a mole of the formula as it's written. A relative one has the largest as 100, and is null where symmetry forbids the line. Brackets give the direction of the field that is absorbed. Only the main shares of the kinetic energy are given.", "The remaining notes are on the crystal's structure and ground state.", "The gap in r²SCAN+rVV10 is typically 20 to 30% too narrow, by our tests."], "caution": "Some of these results are doubtful; see the notes after them.", "structure": {"cell": {"a": 13.091, "c": 16.623}, "sites": [["Cs", "36f", 0.0334, 0.1907, 0.4008], ["O", "6b", 0, 0, 0], ["Cl", "6a", 0, 0, 0.25], ["Cl", "18e", 0.3834, 0, 0.25]], "relaxed_in": "r²SCAN+rVV10", "starting_structure": "a measured one from the Crystallography Open Database"}, "values": {"infrared_active_lines": 17, "strongest_line_cm-1": 218, "its_intensity_km_per_mol": 554, "total_intensity_km_per_mol": 1908, "highest_polar_longitudinal_frequency_cm-1": 263, "lines": [{"frequency_cm-1": 19, "symmetry": "Eg", "relative_intensity": null, "raman_active": true, "kinetic_energy": "Cs 77%, Cl 23%"}, {"frequency_cm-1": 41, "symmetry": "Eu (⊥ c)", "relative_intensity": 0, "raman_active": false, "kinetic_energy": "Cs 95%"}, {"frequency_cm-1": 43, "symmetry": "A1u", "relative_intensity": null, "raman_active": false, "kinetic_energy": "Cs 98%"}, {"frequency_cm-1": 43, "symmetry": "A1g", "relative_intensity": null, "raman_active": true, "kinetic_energy": "Cs 89%"}, {"frequency_cm-1": 43, "symmetry": "A2u (∥ c)", "relative_intensity": 0, "raman_active": false, "kinetic_energy": "Cs 96%"}, {"frequency_cm-1": 44, "symmetry": "A2g", "relative_intensity": null, "raman_active": false, "kinetic_energy": "Cs 98%"}, {"frequency_cm-1": 47, "symmetry": "Eu (⊥ c)", "relative_intensity": 0, "raman_active": false, "kinetic_energy": "Cs 85%"}, {"frequency_cm-1": 49, "symmetry": "Eg", "relative_intensity": null, "raman_active": true, "kinetic_energy": "Cs 97%"}, {"frequency_cm-1": 50, "symmetry": "A1u", "relative_intensity": null, "raman_active": false, "kinetic_energy": "Cs 86%"}, {"frequency_cm-1": 50, "symmetry": "A2g", "relative_intensity": null, "raman_active": false, "kinetic_energy": "Cs 85%, Cl 15%"}, {"frequency_cm-1": 55, "symmetry": "Eg", "relative_intensity": null, "raman_active": true, "kinetic_energy": "Cs 93%"}, {"frequency_cm-1": 56, "symmetry": "Eu (⊥ c)", "relative_intensity": 0, "raman_active": false, "kinetic_energy": "Cs 97%"}, {"frequency_cm-1": 59, "symmetry": "Eg", "relative_intensity": null, "raman_active": true, "kinetic_energy": "Cs 94%"}, {"frequency_cm-1": 63, "symmetry": "Eu (⊥ c)", "relative_intensity": 2, "raman_active": false, "kinetic_energy": "Cs 93%"}, {"frequency_cm-1": 64, "symmetry": "Eg", "relative_intensity": null, "raman_active": true, "kinetic_energy": "Cs 96%"}, {"frequency_cm-1": 64, "symmetry": "A2u (∥ c)", "relative_intensity": 3, "raman_active": false, "kinetic_energy": "Cs 95%"}, {"frequency_cm-1": 69, "symmetry": "Eg", "relative_intensity": null, "raman_active": true, "kinetic_energy": "Cs 93%"}, {"frequency_cm-1": 74, "symmetry": "A1g", "relative_intensity": null, "raman_active": true, "kinetic_energy": "Cs 88%"}, {"frequency_cm-1": 75, "symmetry": "Eu (⊥ c)", "relative_intensity": 1, "raman_active": false, "kinetic_energy": "Cs 96%"}, {"frequency_cm-1": 85, "symmetry": "A1u", "relative_intensity": null, "raman_active": false, "kinetic_energy": "Cs 96%"}, {"frequency_cm-1": 90, "symmetry": "Eu (⊥ c)", "relative_intensity": 29, "raman_active": false, "kinetic_energy": "Cl 94%"}, {"frequency_cm-1": 90, "symmetry": "A1g", "relative_intensity": null, "raman_active": true, "kinetic_energy": "Cl 73%, Cs 27%"}, {"frequency_cm-1": 91, "symmetry": "A2g", "relative_intensity": null, "raman_active": false, "kinetic_energy": "Cs 72%, Cl 28%"}, {"frequency_cm-1": 94, "symmetry": "Eg", "relative_intensity": null, "raman_active": true, "kinetic_energy": "Cl 91%"}, {"frequency_cm-1": 95, "symmetry": "A1u", "relative_intensity": null, "raman_active": false, "kinetic_energy": "Cl 81%, Cs 18%"}, {"frequency_cm-1": 96, "symmetry": "Eu (⊥ c)", "relative_intensity": 13, "raman_active": false, "kinetic_energy": "Cl 85%"}, {"frequency_cm-1": 98, "symmetry": "A1g", "relative_intensity": null, "raman_active": true, "kinetic_energy": "Cs 96%"}, {"frequency_cm-1": 100, "symmetry": "A2u (∥ c)", "relative_intensity": 18, "raman_active": false, "kinetic_energy": "Cl 87%"}, {"frequency_cm-1": 100, "symmetry": "A2g", "relative_intensity": null, "raman_active": false, "kinetic_energy": "Cl 66%, Cs 34%"}, {"frequency_cm-1": 101, "symmetry": "Eg", "relative_intensity": null, "raman_active": true, "kinetic_energy": "Cl 78%, Cs 22%"}, {"frequency_cm-1": 106, "symmetry": "Eu (⊥ c)", "relative_intensity": 1, "raman_active": false, "kinetic_energy": "Cl 79%, Cs 20%"}, {"frequency_cm-1": 124, "symmetry": "Eg", "relative_intensity": null, "raman_active": true, "kinetic_energy": "Cl 89%"}, {"frequency_cm-1": 127, "symmetry": "A2u (∥ c)", "relative_intensity": 9, "raman_active": false, "kinetic_energy": "Cl 95%"}, {"frequency_cm-1": 128, "symmetry": "Eu (⊥ c)", "relative_intensity": 53, "raman_active": false, "kinetic_energy": "Cl 88%"}, {"frequency_cm-1": 128, "symmetry": "Eg", "relative_intensity": null, "raman_active": true, "kinetic_energy": "Cl 91%"}, {"frequency_cm-1": 138, "symmetry": "A2g", "relative_intensity": null, "raman_active": false, "kinetic_energy": "Cl 93%"}, {"frequency_cm-1": 153, "symmetry": "A2u (∥ c)", "relative_intensity": 33, "raman_active": false, "kinetic_energy": "Cl 87%"}, {"frequency_cm-1": 163, "symmetry": "A2g", "relative_intensity": null, "raman_active": false, "kinetic_energy": "Cl 96%"}, {"frequency_cm-1": 218, "symmetry": "Eu (⊥ c)", "relative_intensity": 100, "raman_active": false, "kinetic_energy": "O 96%", "motion": "stretches Cs–O"}, {"frequency_cm-1": 219, "symmetry": "A2u (∥ c)", "relative_intensity": 56, "raman_active": false, "kinetic_energy": "O 91%", "motion": "stretches Cs–O"}, {"frequency_cm-1": 230, "symmetry": "Eu (⊥ c)", "relative_intensity": 25, "raman_active": false, "kinetic_energy": "O 91%", "motion": "stretches Cs–O"}, {"frequency_cm-1": 230, "symmetry": "A1u", "relative_intensity": null, "raman_active": false, "kinetic_energy": "O 96%", "motion": "stretches Cs–O"}]}, "ground_state": {"method": "r²SCAN+rVV10", "program": "dft", "energy_above_hull_meV_per_atom": 7, "magnetic_order": "none"}, "notes_on_the_results": {"notes": ["The Born charges, as means over directions and each element's atoms, are 1.27 for Cs, −2.49 for O and −1.28 for Cl. A line's dipole needn't follow from the mean Born charges, since their principal values run from −1.59 to −1.08 for Cl.", "The lowest vibration at Γ, at 19 cm⁻¹, is too near zero to tell whether the crystal would distort."]}, "run_times": {"this_property": ["r²SCAN+rVV10 finite-difference Γ-point phonons with their ground state (22 atoms, 3×3×3 k-mesh): 77 s on 16 vCPUs (AMD EPYC).", "r²SCAN DFPT permittivity and Born charges with their ground state (22 atoms, 3×3×3 k-mesh, further k-points of its own for the field's response): 26 s on 16 vCPUs (AMD EPYC).", "Together these used 27 vCPU-minutes."]}}